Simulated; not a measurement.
{"material": "amorphous SiO₂/largely crystalline HfO₂ with an oxide layer of 75% Lu and 25% Pm", "family": "dipole layers between amorphous silica and largely crystalline hafnia", "design": {"dopant": "Pm", "codopant": "Lu", "share": 75}, "added_cations_1e14_per_cm2": {"Lu": 5.44, "Pm": 1.81}, "method": "Learned potentials made this structure. NEP89 quenched the two films, and PET-MAD relaxed them, and then, with every mass set to 25 u, melted the middle of the stack at 5000 K, held it at 3200 K for 4.5 ps, cooled it to 1400 K in 9 ps and then to 100 K, and relaxed it. r²SCAN in our DFT code at 500 eV (PAW, Γ point, dipole correction) then relaxed it for up to 12 steps, towards 0.12 eV/Å. Atoms tagged 0 stayed where the potentials put them, and those tagged 2 moved as one body. The undoped stacks' and crystalline oxides' values were calculated beforehand in our DFT code, with the same PAW files. A threshold shift is the vacuum step of a blank, which is the same stack with a layer of HfO₂, less this stack's. The learned potential is poor for open 4f shells, so it melted La in place of Pm, and only the DFT relaxation tells the two apart. There Pm is trivalent, with its 4f electrons held in the core, so their levels are left out of the gap.", "check_against_measurements": "This method missed its check: for six elements, differences between mean shifts were 0.32 V off, where 0.25 was allowed and predicting no change gives 0.44. That supports a large change's direction, and not its size. The other quantities are unchecked. No measured shift was compared for Lu. No measured shift was compared for Pm.", "limits": "There is no silicon channel, gate metal or fixed charge, and the layer was put at the interface by hand. The potentials have no explicit long-range electrostatics. PET-MAD's energies favour large dipoles more than r²SCAN's do, so it probably exaggerates differences between layers. The slab's free faces can set its gap. The melt's height is fixed by an assumed volume for each oxide, which the added thickness mostly repeats.", "note": "This is one small glass. Its step scatters from glass to glass by 0.6 to 1.2 V, depending on the layer, so only the mean of many is a prediction. A state's shares are as our DFT code divides it among the atoms, and another division would give other shares.", "caution": "Some of these results are doubtful; see the notes after them.", "zero_of_the_shifts": "The blank only adds HfO₂ to HfO₂, which should shift nothing, yet its vacuum step lies 0.26 ± 0.05 V from that of the stack with no layer, for an unknown cause. So the zero of these shifts is unsure by about that much, and those from the blank were mostly more negative than the measured ones.", "threshold_shift_of_all_cells_V": {"mean": -0.288, "standard_error": 0.068, "cells": 128, "mean_from_the_stack_with_no_layer": -0.024}, "r2SCAN": {"vacuum_step_hafnia_less_silica_eV": 0.391, "slab_gap_eV": 3.532, "highest_filled_state_shares": {"Si": 0.0, "O": 0.96, "Hf": 0.04, "Lu": 0.0, "Pm": 0.0}, "lowest_empty_state_shares": {"Si": 0.09, "O": 0.63, "Hf": 0.07, "Lu": 0.15, "Pm": 0.06}, "threshold_shift_V": -1.353, "largest_force_left_eV_per_angstrom": 0.159, "dopants": {"Lu": {"effective_coordination_number": 4.97, "oxygen_bond_angstrom": 2.186, "share_of_its_oxygens_on_Si": 0.67, "share_of_its_oxygens_on_Hf": 0.33}, "Pm": {"effective_coordination_number": 4.81, "oxygen_bond_angstrom": 2.358, "share_of_its_oxygens_on_Si": 0.55, "share_of_its_oxygens_on_Hf": 0.36}}, "Si_O_Si_bridges": 40, "oxygens_on_one_Si": 16, "O_O_bonds": 0}, "structure_from_the_learned_potentials": {"cell_angstrom": [10.5, 10.5, 29.0], "elements": "Si O Si O O Si Si O Si O O O O Si O Si O O O O Si O Si O O Si Si Si O O O O Si O O Si O O O Si O O O Si O Si O O O O O O O Si Si O O O O O O O Si Si Si O Si O O Si O O Hf Hf Hf Hf Hf O O O Hf Hf O Hf Hf O O O O O O Hf O O O O O O Hf Hf O Hf O O O O O O Hf O O O Hf O Hf O Hf Hf O O O O O Hf O Hf O O O O O Hf Hf O Hf Hf O O O O O O O O Lu O O Lu O O Lu Lu O O O O Lu O O O Lu Pm Pm O", "tags": "11110010100100000000010111100001010100101010001010110011000111111111001122212222211122112112121211111212111212122212112122121212122112212111212211111111111111111111", "positions_angstrom": [[7.2, 4.738, 8.999], [7.408, 4.488, 12.234], [9.682, 1.077, 11.02], [9.394, 2.605, 11.445], [0.617, 8.298, 5.671], [5.634, 7.336, 8.351], [4.96, 3.165, 10.801], [6.863, 6.361, 8.801], [4.905, 8.131, 14.67], [8.092, 10.269, 7.747], [0.619, 5.64, 5.806], [4.918, 7.974, 9.672], [3.835, 1.949, 5.18], [0.667, 4.243, 6.636], [4.625, 6.351, 7.525], [8.202, 0.136, 6.152], [4.425, 3.103, 7.422], [7.179, 9.641, 5.34], [0.771, 4.534, 8.235], [8.822, 2.155, 8.381], [4.677, 1.736, 8.26], [5.929, 4.119, 9.802], [8.435, 2.931, 7.014], [2.399, 9.353, 9.721], [5.674, 2.248, 11.943], [2.051, 6.571, 11.629], [0.007, 10.264, 13.86], [1.352, 7.004, 6.266], [7.817, 1.752, 6.03], [5.42, 7.312, 5.179], [9.778, 3.491, 6.314], [10.232, 8.979, 10.019], [3.579, 0.453, 5.823], [9.935, 4.988, 12.319], [2.006, 3.444, 6.204], [3.726, 8.854, 10.528], [9.753, 10.49, 5.672], [1.272, 7.04, 7.9], [3.31, 7.59, 11.494], [5.799, 8.831, 5.745], [0.811, 0.89, 14.694], [2.869, 7.014, 5.718], [4.309, 4.374, 11.675], [7.788, 0.97, 8.795], [6.238, 1.427, 8.584], [0.658, 9.84, 6.168], [8.475, 4.53, 9.945], [2.009, 0.063, 5.614], [9.986, 6.488, 9.68], [0.725, 9.852, 7.777], [8.273, 0.572, 10.297], [5.596, 7.829, 13.165], [3.978, 0.544, 7.401], [3.627, 3.347, 6.026], [9.84, 7.642, 10.818], [0.478, 0.856, 10.015], [5.976, 8.555, 7.338], [4.214, 4.76, 5.427], [7.401, 4.099, 7.537], [0.627, 7.387, 11.839], [6.849, 0.048, 13.644], [4.138, 2.183, 9.762], [8.85, 4.153, 11.513], [0.856, 5.944, 9.018], [7.87, 0.702, 14.753], [2.229, 5.81, 13.01], [0.888, 9.9, 9.375], [8.479, 7.731, 11.668], [4.566, 9.791, 5.262], [4.319, 6.324, 5.922], [9.032, 10.017, 14.578], [1.954, 5.799, 10.203], [6.846, 4.368, 22.289], [9.433, 2.615, 23.388], [4.183, 9.617, 23.38], [4.682, 2.19, 16.814], [9.435, 9.615, 23.385], [8.286, 0.868, 23.813], [5.437, 6.116, 21.805], [2.715, 6.117, 22.0], [1.599, 4.368, 22.292], [5.734, 6.263, 19.596], [4.187, 9.6, 14.568], [10.453, 2.523, 19.571], [9.432, 6.114, 23.387], [5.477, 4.371, 23.764], [9.579, 7.676, 19.39], [1.443, 4.281, 20.147], [0.227, 7.87, 23.754], [3.891, 5.657, 19.216], [6.423, 2.875, 17.699], [1.6, 7.868, 22.284], [2.064, 9.233, 17.527], [8.285, 4.368, 23.816], [8.968, 2.532, 17.963], [0.226, 4.363, 23.762], [1.585, 6.108, 18.075], [1.425, 1.131, 20.029], [2.849, 7.743, 18.642], [2.722, 0.655, 18.608], [3.544, 9.694, 19.617], [6.848, 7.863, 22.286], [5.853, 5.14, 14.622], [2.712, 2.62, 22.004], [6.333, 8.036, 15.472], [5.056, 2.1, 14.774], [10.043, 0.186, 12.344], [0.188, 2.61, 21.806], [2.686, 4.209, 18.48], [7.967, 6.114, 21.994], [6.819, 7.985, 20.244], [5.434, 2.626, 21.804], [6.85, 0.868, 22.286], [2.712, 9.619, 21.992], [8.723, 9.33, 19.932], [5.476, 0.869, 23.753], [7.483, 1.066, 18.219], [5.55, 9.613, 19.508], [8.286, 7.861, 23.813], [9.506, 4.538, 19.393], [7.962, 2.62, 21.999], [3.036, 7.872, 23.811], [6.812, 0.649, 20.185], [4.183, 2.619, 23.39], [1.684, 7.653, 20.199], [1.597, 0.868, 22.286], [7.524, 9.519, 18.384], [3.036, 0.866, 23.812], [4.878, 7.885, 18.547], [0.185, 9.619, 21.8], [5.477, 7.868, 23.757], [7.147, 6.12, 15.782], [7.808, 4.257, 18.286], [3.036, 4.371, 23.821], [4.184, 6.118, 23.39], [0.266, 6.14, 19.674], [5.435, 9.614, 21.797], [4.382, 10.013, 11.357], [8.471, 4.667, 16.312], [6.782, 4.589, 20.038], [0.192, 6.113, 21.807], [7.442, 0.68, 16.259], [0.226, 0.863, 23.76], [7.959, 9.615, 22.004], [7.7, 8.474, 13.556], [5.28, 0.493, 17.978], [3.624, 4.0, 16.606], [0.094, 6.253, 13.835], [1.074, 2.883, 17.914], [6.734, 5.965, 17.78], [3.169, 5.195, 14.901], [6.542, 3.284, 13.768], [2.969, 1.066, 16.585], [8.327, 2.201, 14.343], [3.67, 2.468, 18.745], [8.622, 6.862, 14.579], [4.912, 0.553, 13.096], [1.034, 4.884, 15.176], [9.359, 0.666, 19.461], [3.744, 7.172, 15.258], [2.274, 9.852, 15.54], [5.718, 6.139, 11.632], [10.315, 3.069, 15.912], [0.802, 8.88, 14.12]]}, "structure_after_r2SCAN": {"cell_angstrom": [10.5, 10.5, 29.0], "elements": "Si O Si O O Si Si O Si O O O O Si O Si O O O O Si O Si O O Si Si Si O O O O Si O O Si O O O Si O O O Si O Si O O O O O O O Si Si O O O O O O O Si Si Si O Si O O Si O O Hf Hf Hf Hf Hf O O O Hf Hf O Hf Hf O O O O O O Hf O O O O O O Hf Hf O Hf O O O O O O Hf O O O Hf O Hf O Hf Hf O O O O O Hf O Hf O O O O O Hf Hf O Hf Hf O O O O O O O O Lu O O Lu O O Lu Lu O O O O Lu O O O Lu Pm Pm O", "tags": "11110010100100000000010111100001010100101010001010110011000111111111001122212222211122112112121211111212111212122212112122121212122112212111212211111111111111111111", "positions_angstrom": [[7.163, 4.74, 9.001], [7.396, 4.391, 12.257], [9.594, 0.979, 11.066], [9.368, 2.517, 11.498], [0.617, 8.298, 5.671], [5.634, 7.336, 8.351], [4.927, 3.14, 10.777], [6.863, 6.361, 8.801], [4.789, 8.067, 14.41], [8.092, 10.269, 7.747], [0.619, 5.64, 5.806], [4.862, 7.922, 9.653], [3.835, 1.949, 5.18], [0.667, 4.243, 6.636], [4.625, 6.351, 7.525], [8.202, 0.136, 6.152], [4.425, 3.103, 7.422], [7.179, 9.641, 5.34], [0.771, 4.534, 8.235], [8.822, 2.155, 8.381], [4.677, 1.736, 8.26], [5.864, 4.169, 9.802], [8.435, 2.931, 7.014], [2.309, 9.246, 9.711], [5.75, 2.251, 11.839], [1.987, 6.595, 11.583], [-0.22, 10.087, 13.878], [1.352, 7.004, 6.266], [7.817, 1.752, 6.03], [5.42, 7.312, 5.179], [9.778, 3.491, 6.314], [10.109, 8.902, 9.91], [3.579, 0.453, 5.823], [9.908, 4.948, 12.228], [2.006, 3.444, 6.204], [3.685, 8.807, 10.485], [9.753, 10.49, 5.672], [1.272, 7.04, 7.9], [3.242, 7.612, 11.516], [5.799, 8.831, 5.745], [0.635, 0.722, 14.63], [2.869, 7.014, 5.718], [4.171, 4.279, 11.645], [7.788, 0.97, 8.795], [6.238, 1.427, 8.584], [0.658, 9.84, 6.168], [8.423, 4.432, 9.938], [2.009, 0.063, 5.614], [9.927, 6.402, 9.601], [0.725, 9.852, 7.777], [8.21, 0.536, 10.289], [5.529, 7.774, 12.938], [3.978, 0.544, 7.401], [3.627, 3.347, 6.026], [9.752, 7.561, 10.722], [0.426, 0.75, 10.111], [5.976, 8.555, 7.338], [4.214, 4.76, 5.427], [7.401, 4.099, 7.537], [0.538, 7.368, 11.75], [6.812, -0.075, 13.39], [4.1, 2.17, 9.736], [8.816, 4.069, 11.495], [0.844, 5.937, 9.0], [7.674, 0.508, 14.653], [2.123, 5.79, 12.933], [0.821, 9.827, 9.382], [8.372, 7.595, 11.528], [4.566, 9.791, 5.262], [4.319, 6.324, 5.922], [8.843, 9.822, 14.672], [1.948, 5.819, 10.166], [6.667, 4.051, 21.961], [9.254, 2.298, 23.06], [4.004, 9.3, 23.052], [4.554, 1.923, 16.572], [9.256, 9.297, 23.057], [8.107, 0.551, 23.485], [5.258, 5.798, 21.477], [2.536, 5.8, 21.672], [1.42, 4.051, 21.964], [5.588, 5.959, 19.312], [4.108, 9.544, 14.277], [10.335, 2.223, 19.222], [9.253, 5.796, 23.059], [5.298, 4.053, 23.436], [9.415, 7.387, 19.034], [1.255, 3.975, 19.817], [0.048, 7.552, 23.426], [3.732, 5.383, 18.928], [6.227, 2.569, 17.584], [1.42, 7.551, 21.956], [1.991, 8.948, 17.241], [8.106, 4.051, 23.488], [8.81, 2.236, 17.54], [0.047, 4.046, 23.434], [1.426, 5.834, 17.755], [1.301, 0.836, 19.656], [2.717, 7.419, 18.365], [2.688, 0.303, 18.316], [3.374, 9.279, 19.37], [6.669, 7.545, 21.958], [5.636, 5.222, 14.274], [2.533, 2.302, 21.676], [6.178, 7.964, 15.266], [4.979, 2.105, 14.541], [9.798, -0.009, 12.362], [0.009, 2.293, 21.478], [2.526, 3.933, 18.171], [7.788, 5.796, 21.666], [6.69, 7.682, 19.912], [5.255, 2.308, 21.476], [6.671, 0.55, 21.958], [2.533, 9.301, 21.664], [8.562, 9.026, 19.611], [5.296, 0.552, 23.425], [7.341, 0.792, 17.979], [5.368, 9.272, 19.22], [8.107, 7.543, 23.485], [9.341, 4.255, 18.971], [7.783, 2.302, 21.671], [2.857, 7.554, 23.483], [6.654, 0.316, 19.867], [4.004, 2.302, 23.062], [1.501, 7.331, 19.884], [1.418, 0.55, 21.958], [7.392, 9.26, 18.024], [2.857, 0.549, 23.484], [4.754, 7.56, 18.219], [0.006, 9.302, 21.472], [5.298, 7.551, 23.429], [6.973, 6.07, 15.558], [7.624, 3.968, 17.931], [2.856, 4.054, 23.493], [4.005, 5.801, 23.062], [0.098, 5.848, 19.348], [5.256, 9.296, 21.469], [4.33, 10.048, 11.184], [7.939, 4.255, 15.732], [6.646, 4.287, 19.69], [0.013, 5.796, 21.479], [6.853, 0.538, 15.998], [0.047, 0.545, 23.432], [7.78, 9.298, 21.676], [7.609, 8.372, 13.365], [4.947, 0.191, 17.814], [3.575, 3.797, 16.356], [0.023, 6.177, 13.787], [0.909, 2.659, 17.556], [6.708, 5.774, 17.525], [3.124, 5.055, 14.702], [6.656, 3.282, 13.934], [2.868, 0.811, 16.286], [8.346, 1.927, 14.3], [3.491, 2.211, 18.44], [8.503, 6.76, 14.464], [4.895, 0.586, 12.908], [0.917, 4.663, 14.989], [9.182, 0.403, 19.146], [3.59, 7.141, 15.007], [2.201, 9.587, 15.29], [5.667, 5.896, 11.742], [10.228, 2.815, 15.625], [0.565, 8.684, 14.056]]}, "notes_on_the_results": {"known_limit": "Where our DFT code holds a lanthanide's 4f shell in the core, it uses pslibrary's PAW files with an added f projector. That projector was set by agreement with VASP, so a repeat in VASP isn't wholly independent. "}, "run_times": ["melt and quench of 2 cells with the learned potential PET-MAD, 64 runs (164 atoms): 2,552 to 5,030 s each on 4 vCPUs (AMD EPYC, Intel Xeon).", "r²SCAN relaxation in our DFT code, 128 runs (164 atoms): 147 to 1,136 s each on 16 vCPUs (AMD EPYC, Intel Xeon).", "HSE06 single point in our DFT code, 4 runs (164 atoms): 464 to 1,301 s each on 16 vCPUs (AMD EPYC, Intel Xeon)."]}